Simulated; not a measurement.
{"formula": "NH4CsCl2", "space_group": "I4_1/amd", "property": "relaxed structure and formation energy", "method": {"name": "r²SCAN", "program": "dft", "known_error": "On compounds other than oxides and halides in our tests, it missed measured formation enthalpies by 0.06 eV per atom and volumes by 1.6% on average. Its competing phases and elements may have used any of our builds. Put on one zero, their energies agreed within 0.13 meV per atom in nine of ten, but about one magnetic run in fifty ended in another state."}, "notes": ["A learned potential took the relaxation's first steps, and DFT finished it. No distortion of lower symmetry was looked for, except any that an order of spins or orbitals brings, so the crystal may be unstable against one.", "The hull is built from a list of measured and predicted phases of these elements, in the same method. Most of those were relaxed by a learned potential and then loosely by DFT, which in a few left the potential's cell as it was.", "The formation energy leaves out zero-point energy, which matters with so much hydrogen, and in our tests those of compounds rich in N–H bonds lay 0.06 to 0.19 eV per atom below their measured enthalpies.", "The formation energy is relative to bcc Cs, N₂ molecules, H₂ molecules and Cl₂ molecules.", "Our list of phases has no other structure of this formula, so none was compared.", "The gap in r²SCAN is typically 20 to 30% too narrow, by our tests."], "structure": {"origin_choice": 2, "cell": {"a": 6.744, "c": 13.73}, "sites": [["Cs", "4a", 0, 0.75, 0.125], ["N", "4b", 0, 0.25, 0.375], ["H", "16h", 0, 0.1255, 0.4176], ["Cl", "8e", 0, 0.25, 0.141]], "relaxed_in": "r²SCAN", "before_relaxation": {"source": "a calculated one from the Alexandria database", "space_group": "I4_1/amd", "origin_choice": 2, "cell": {"a": 6.737, "c": 13.994}, "sites": [["Cs", "4a", 0, 0.75, 0.125], ["N", "4b", 0, 0.25, 0.375], ["H", "16h", 0, 0.1237, 0.4169], ["Cl", "8e", 0, 0.25, 0.1411]]}}, "values": {"formation_energy_eV_per_atom": -1.024, "energy_above_hull_meV_per_atom": 36, "cohesive_energy_eV_per_atom": 3.2, "band_gap_eV": 5.07, "gap_is_direct": true, "least_direct_gap_eV": 5.07, "density_g_per_cm3": 2.36, "volume_Å3_per_atom": 19.52, "magnetic_order": "none", "dimensions_of_bonding": 3, "is_polar": false, "nearest_neighbours_Å": {"N–H": 1.02, "H–Cl": 2.56, "Cs–Cl": 3.38}, "neighbours": {"Cs": "6 Cl (4 at 3.38 and 2 at 3.65 Å) [CsCl₆ octahedron, angles 86 to 94°]", "N": "4 H at 1.02 Å", "H": "1 N at 1.02 Å, facing 1 Cl at 2.56 Å (N–H···Cl 137°)", "Cl": "2 H at 2.56 Å (bonded to other atoms) and 3 Cs (2 at 3.38 and 1 at 3.65 Å)"}, "lowest_mixture_of_other_formulas": [{"formula": "NH4Cl", "space_group": "P-43m", "share_of_atoms": 0.75, "formation_energy_eV_per_atom": -0.664, "structure_is_from": "the Materials Project"}, {"formula": "CsCl", "space_group": "Pm-3m", "share_of_atoms": 0.25, "formation_energy_eV_per_atom": -2.248, "structure_is_from": "the Materials Project"}], "energy_above_that_mixture_meV_per_atom": 36}, "notes_on_the_results": {"notes": ["No moments survive from a start with parallel spins.", "The band gap is direct, at Γ."]}, "run_times": {"relaxation_and_ground_state": ["The learned potential PET-MAD, first guess at the structure, which DFT may not use (16 atoms): 19 s on 4 vCPUs (AMD EPYC).", "r²SCAN single point (16 atoms, 32 k-points, spin-polarised): 5 s on 4 vCPUs (Intel Xeon).", "r²SCAN relaxation (16 atoms, 32 k-points, 5 steps): 21 s on 4 vCPUs (Intel Xeon).", "r²SCAN relaxation (16 atoms, 147 k-points, 2 steps): 7 s on 16 vCPUs (Intel Xeon).", "r²SCAN single point with band energies, 2 runs (16 atoms, 32 k-points): 8 s (bands at 39 k-points) and 12 s (bands at 3 k-points) on 4 vCPUs (Intel Xeon).", "Together these used 6.2 vCPU-minutes."]}}